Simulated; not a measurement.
{"formula": "Na2SrMg(PO4)2", "space_group": "C2/c", "property": "band gap", "method": {"name": "HSE06, without phonons or spin–orbit coupling, but for the values that name the coupling", "program": "dft"}, "structure": {"cell": {"a": 9.068, "b": 5.297, "c": 13.475, "beta": 89.94}, "sites": [["Na", "8f", 0.1674, 0.4767, 0.4111], ["Sr", "4e", 0, 0.9408, 0.25], ["Mg", "4a", 0, 0, 0], ["P", "8f", 0.1672, 0.4798, 0.1328], ["O", "8f", 0.0711, 0.2464, 0.1093], ["O", "8f", 0.1012, 0.2878, 0.5788], ["O", "8f", 0.1726, 0.4674, 0.7437], ["O", "8f", 0.1764, 0.065, 0.909]], "relaxed_in": "r²SCAN", "starting_structure": "a calculated one from the Open Quantum Materials Database"}, "values": {"band_gap_eV": 7.12, "gap_type": "direct", "valence_top_at": "Γ", "conduction_bottom_at": "Γ", "least_direct_gap_eV": 7.12, "band_gap_with_spin_orbit_eV": 7.12}, "ground_state": {"method": "r²SCAN", "program": "dft", "energy_above_hull_meV_per_atom": 0, "band_gap_eV": 6.07, "magnetic_order": "none"}, "notes_on_the_results": {"notes": ["Spin–orbit coupling doesn't change the gap in r²SCAN on this structure, and so is taken not to change HSE06's."], "on_the_method": {"known_error": "In our tests on 19 crystals other than halides to which it gave over 6 eV, HSE06 missed the measured gap, mostly an edge of absorption, by 0.65 eV on average, and was usually too narrow."}}, "run_times": {"this_property": ["HSE06 single point with band energies (28 atoms, 24 k-points, bands at 4 k-points): 25 s on 16 vCPUs (AMD EPYC).", "r²SCAN+SOC single point with band energies (28 atoms, 32 k-points, with a search for the band edges over many further k-points): 22 s on 16 vCPUs (AMD EPYC).", "Together these used 13 vCPU-minutes.", "Of these, the runs added for a study of the band edges with spin–orbit coupling (methods run: r²SCAN+SOC) used 5.9 vCPU-minutes.", "A calculation may also rest on runs that weren't added for it."]}}